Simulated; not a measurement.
{"formula": "Mg2NiTa2O8", "space_group": "C2/c", "property": "magnetic ground state among collinear orders", "method": {"name": "r²SCAN+U (U = 2.4 eV on Ni)", "program": "dft", "known_error": "On oxides and halides with a U in our tests, it told rightly whether a magnet has a net moment or is an antiferromagnet in 158 of 184, missed measured ordered moments by 0.3 μB on average, and gave an order to 10 of 11 that really have none. Its competing phases and elements may have used one too. Put on one zero, their energies agreed within 0.13 meV per atom in nine of ten, but about one magnetic run in fifty ended in another state."}, "notes": ["The moments are spins alone, and a site's is that within a sphere whose radius is about 0.4 of its atom's shortest bond.", "A label such as O1 counts that element's sites, in the structure's order.", "The values with spin–orbit coupling rest on a further run, with no atom moved and the spins started along c. All the others leave it out.", "In our tests on oxides of divalent Mn or Ni, the gap in r²SCAN with a U was mostly too narrow, by up to 1.8 eV."], "caution": "Some of these results are doubtful; see the notes after them.", "values": {"magnetic_order": "ferromagnetic", "kind_of_order_is_decided_in_this_method": false, "net_moment_μB_per_formula_unit": 2.0, "magnetisation_T": 0.16, "site_moments_μB": {"Ni": 1.72, "O1": 0.05}, "with_spin_orbit": {"sizes_of_spin_moments_μB": {"Ni": 1.71}, "net_spin_moment_μB_per_formula_unit": 2.0}, "without_it_on_the_same_k_points": {"sizes_of_spin_moments_μB": {"Ni": 1.72}, "net_spin_moment_μB_per_formula_unit": 2.0}, "list_of_orders": [{"order": "spins opposed in none of the Ni–Ni pairs at 3.07 Å, none at 4.95 Å, none at 5.91 Å and all at 9.81 Å", "energy_meV_per_magnetic_atom": 0.0}, {"order": "spins opposed in none of the Ni–Ni pairs at 3.07 Å, all at 4.95 Å, all at 5.91 Å and half at 9.81 Å", "energy_meV_per_magnetic_atom": 0.0}, {"order": "parallel spins", "energy_meV_per_magnetic_atom": 0}, {"order": "spins opposed in half of the Ni–Ni pairs at 3.07 Å, half at 4.95 Å, none at 5.91 Å and half at 9.81 Å", "energy_meV_per_magnetic_atom": 1.4}, {"order": "spins opposed in all of the Ni–Ni pairs at 3.07 Å, all at 4.95 Å, none at 5.91 Å and all at 9.81 Å", "energy_meV_per_magnetic_atom": 2.7}]}, "structure": {"cell": {"a": 18.773, "b": 5.912, "c": 5.131, "beta": 89.84}, "sites": [["Mg", "8f", 0.228, 0.1425, 0.2459], ["Ni", "4e", 0, 0.1424, 0.25], ["Ta", "8f", 0.1144, 0.3335, 0.7451], ["O", "8f", 0.0582, 0.1216, 0.5859], ["O", "8f", 0.0694, 0.3875, 0.0832], ["O", "8f", 0.1858, 0.3974, 0.4563], ["O", "8f", 0.1906, 0.1453, 0.8827]], "relaxed_in": "r²SCAN+U (U = 2.4 eV on Ni)", "starting_structure": "a calculated one from the Materials Project"}, "ground_state": {"method": "r²SCAN+U", "program": "dft", "energy_above_hull_meV_per_atom": 28}, "notes_on_the_results": {"notes": ["By their coarse meshes of k-points, the list's energies can be several meV off.", "The magnetic order is undecided, since the lowest states are too close to rank with confidence. One of them has opposed spins and no net moment, and the values are for another.", "This is the lowest state found from 11 collinear starts. The list's distances and energies, per Ni, are from rougher runs with fewer k-points, on the structure relaxed from parallel spins. With the full k-points, and relaxed only where that promised a gain, the best other state lies within 0.1 meV per Ni of it. In the rougher runs, an opposed order at +2.8 meV per Ni has a gap in r²SCAN+U that is 0.33 eV wider than parallel spins'. The list leaves out further states, from +1.4 up."]}}